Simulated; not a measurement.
{"formula": "Rb2Pt3S4", "space_group": "Fmmm", "property": "surface energy and band edges", "of": {"face": "(0 0 1)", "termination": "Rb, with 2 S at 0.44 Å beneath it as cut"}, "method": {"name": "r²SCAN+rVV10 on a slab, with HSE06 for the band edges that are marked so", "program": "dft", "known_error": "In our tests on ten faces, ionisation energies were on average 0.4 eV off in HSE06 and 0.8 in r²SCAN, and up to 1.1 and 1.7 too low (MgO), and seven faces' affinities 0.3 and 0.4 eV off on average, and up to 0.9 and 1.2; the surface energy is untested."}, "notes": ["The cut breaks 11.6 Rb–S (3.45 Å) bonds per nm², for the two new faces together.", "The slab is bare and stoichiometric. A learned potential (PET-OMat) chose its cut and starting positions, from which r²SCAN+rVV10 relaxed it, with its middle held. A reconstruction may have been missed.", "The values leave out spin–orbit coupling.", "The remaining notes are on the crystal's structure and ground state.", "The gap in r²SCAN+rVV10 is typically 20 to 30% too narrow, by our tests."], "values": {"surface_energy_J_per_m2": 0.19, "ionisation_energy_eV": 3.47, "electron_affinity_eV": 1.93, "ionisation_energy_hse06_eV": 3.94, "electron_affinity_hse06_eV": 1.57, "gap_at_face_eV": 1.55, "tensile_surface_stress_averaged_over_directions_N_per_m": 0.2, "outer_atoms_move_out_from_slab_middle_A": {"Rb": 0.0}}, "structure": {"cell": {"a": 6.344, "b": 10.894, "c": 12.715}, "sites": [["Rb", "8i", 0, 0, 0.3479], ["Pt", "4a", 0, 0, 0], ["Pt", "8e", 0.25, 0.25, 0], ["S", "16m", 0, 0.1671, 0.1172]], "relaxed_in": "r²SCAN+rVV10", "starting_structure": "a measured one from the Crystallography Open Database", "slab": {"atoms": 27, "thickness_A": 19.1, "surface_cell": {"a": 6.3, "b": 6.3, "gamma": 119.6}}}, "ground_state": {"method": "r²SCAN+rVV10", "program": "dft", "energy_above_hull_meV_per_atom": 16, "magnetic_order": "none"}, "run_times": {"this_property": ["The learned potential PET-OMat, first guess at the structure, which DFT may not use (9 atoms): 12 s on 4 vCPUs (AMD EPYC).", "The learned potential PET-OMat, screening and relaxations of candidate slabs (at most 128 atoms, 13 faces): 5.2 min on 16 vCPUs (AMD EPYC).", "r²SCAN+rVV10 relaxation in a fixed cell, 2 runs (9 k-points, cell with vacuum): 11 s (27 atoms, 2 steps) and 12 s (18 atoms, 5 steps) on 16 vCPUs (AMD EPYC).", "r²SCAN+rVV10 single point, 3 runs: from 8 s (18 atoms, 4 k-points, cell with vacuum) to 31 s (18 atoms, 16 k-points, cell with vacuum) on 4 vCPUs, summing to 54 s.", "r²SCAN+rVV10 single point (27 atoms, 16 k-points, cell with vacuum): 9 s on 16 vCPUs (AMD EPYC).", "r²SCAN+rVV10 single point with band energies (27 atoms, 16 k-points, bands at 13 k-points, cell with vacuum): 19 s on 16 vCPUs (AMD EPYC).", "r²SCAN+rVV10 single point with band energies, 2 runs (9 atoms, bands at 1 k-point): 8 s (45 k-points) and 8 s (32 k-points) on 4 vCPUs (AMD EPYC).", "HSE06 single point with band energies (9 atoms, 45 k-points, bands at 6 k-points): 13 s on 16 vCPUs (AMD EPYC).", "HSE06 single point (18 atoms, 4 k-points, cell with vacuum): 16 s on 16 vCPUs (AMD EPYC).", "Together these used 1.8 vCPU-hours."]}}